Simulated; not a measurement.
{"formula": "C12H12CdI2N2", "space_group": "C2/c", "property": "electric field gradients and quadrupole couplings", "method": {"name": "r²SCAN+rVV10", "program": "dft", "known_error": "In our tests on 74 crystals, 83 quadrupole couplings of various elements lay typically 10% from the measured ones, and within 25% four times in five, though small ones can be far off."}, "notes": ["The gradients are for atoms at rest. Vzz is the tensor's principal value of largest size. A coupling is the size of eQVzz/h, for the isotope's tabulated quadrupole moment Q (Stone, IAEA, INDC(NDS)-0833, 2021). A site's number counts its element's sites in the structure's order.", "Spin–orbit coupling is left out, which can move the gradients at and beside I. In our tests it moved some heavy elements' by next to nothing, and Bi's in Bi₂Se₃ by over half.", "Our tests had no ²H, and no ¹⁴N in a molecule. Where water or a CH₃, NH₃ or NH₄ group turns, a measured coupling is an average, and can be far smaller.", "The remaining notes are on the crystal's structure and ground state.", "The gap in r²SCAN+rVV10 is typically 20 to 30% too narrow, by our tests.", "With spin–orbit coupling a gap in r²SCAN+rVV10 is usually too narrow, so it needn't be nearer the real one than the gap without."], "caution": "Some of these results are doubtful; see the notes after them.", "values": {"sites": {"N": {"Vzz_1e21_V_per_m2": -7.39, "asymmetry": 0.14, "isotope": "14N", "quadrupole_coupling_size_MHz": 3.65, "highest_NQR_line_MHz": 2.87}, "H1": {"Vzz_1e21_V_per_m2": 2.83, "asymmetry": 0.06, "isotope": "2H", "quadrupole_coupling_size_MHz": 0.195, "highest_NQR_line_MHz": 0.15}, "H2": {"Vzz_1e21_V_per_m2": 2.71, "asymmetry": 0.09, "isotope": "2H", "quadrupole_coupling_size_MHz": 0.187, "highest_NQR_line_MHz": 0.145}, "H3": {"Vzz_1e21_V_per_m2": 2.81, "asymmetry": 0.04, "isotope": "2H", "quadrupole_coupling_size_MHz": 0.194, "highest_NQR_line_MHz": 0.147}, "H4": {"Vzz_1e21_V_per_m2": 2.8, "asymmetry": 0.03, "isotope": "2H", "quadrupole_coupling_size_MHz": 0.194, "highest_NQR_line_MHz": 0.147}, "H5": {"Vzz_1e21_V_per_m2": 2.73, "asymmetry": 0.03, "isotope": "2H", "quadrupole_coupling_size_MHz": 0.188, "highest_NQR_line_MHz": 0.143}, "H6": {"Vzz_1e21_V_per_m2": 2.82, "asymmetry": 0.04, "isotope": "2H", "quadrupole_coupling_size_MHz": 0.195, "highest_NQR_line_MHz": 0.148}, "Cd": {"Vzz_1e21_V_per_m2": 12.0, "asymmetry": 0.43}, "C1": {"Vzz_1e21_V_per_m2": 2.14, "asymmetry": 0.84}, "C2": {"Vzz_1e21_V_per_m2": 3.02, "asymmetry": 0.14}, "C3": {"Vzz_1e21_V_per_m2": 2.92, "asymmetry": 0.8}, "C4": {"Vzz_1e21_V_per_m2": 3.49, "asymmetry": 0.11}, "C5": {"Vzz_1e21_V_per_m2": 3.22, "asymmetry": 0.16}, "C6": {"Vzz_1e21_V_per_m2": 0.87, "asymmetry": 0.17}, "I": {"Vzz_1e21_V_per_m2": -22.7, "asymmetry": 0.9, "Vzz_axis": "at 87° to its shortest bond (to Cd)", "isotope": "127I", "quadrupole_coupling_size_MHz": 378, "highest_NQR_line_MHz": 102}}}, "structure": {"cell": {"a": 18.161, "b": 10.051, "c": 7.791, "beta": 99.37}, "sites": [["N", "8f", 0.0624, 0.2339, 0.3724], ["H", "8f", 0.0446, 0.0986, 0.8456], ["H", "8f", 0.1431, 0.3389, 0.5318], ["H", "8f", 0.1561, 0.0866, 0.0674], ["H", "8f", 0.2183, 0.1149, 0.8298], ["H", "8f", 0.2264, 0.4265, 0.3271], ["H", "8f", 0.2511, 0.2423, 0.7069], ["Cd", "4e", 0, 0.4242, 0.25], ["C", "8f", 0.0338, 0.1154, 0.3172], ["C", "8f", 0.0672, 0.002, 0.8869], ["C", "8f", 0.1234, 0.2397, 0.4929], ["C", "8f", 0.1305, 0.0048, 0.5123], ["C", "8f", 0.161, 0.1279, 0.5675], ["C", "8f", 0.2297, 0.1407, 0.7004], ["I", "8f", 0.0973, 0.3875, 0.9529]], "relaxed_in": "r²SCAN+rVV10", "starting_structure": "a measured one from the Crystallography Open Database"}, "ground_state": {"method": "r²SCAN+rVV10", "program": "dft", "energy_above_hull_meV_per_atom": 145, "magnetic_order": "none"}, "notes_on_the_results": {"notes": ["By Löwdin's projections, I's p orbital along the axis of Vzz holds 1.95 electrons, and the two across it 1.84 each on average. These counts move charge from anions to cations, so they compare only between sites with like neighbours, and to about 0.03 electron. In our tests an imbalance of under 0.2 electron followed the gradient poorly.", "Where the asymmetry is near 1, Vzz's sign and axis say little."]}, "run_times": {"this_property": ["r²SCAN+rVV10 single point with electric field gradients (58 atoms, 60 k-points): 24 s on 16 vCPUs (AMD EPYC).", "r²SCAN+rVV10 single point (58 atoms, 60 k-points): 39 s on 16 vCPUs (AMD EPYC).", "Together these used 17 vCPU-minutes."]}}